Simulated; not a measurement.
{"formula": "BaMn2(PO4)2", "space_group": "I4_1/acd", "property": "electric field gradients and quadrupole couplings", "method": {"name": "r²SCAN+U (U = 1.7 eV on Mn)", "program": "dft", "known_error": "In our tests on 74 crystals, none a known magnet or with a U, 83 quadrupole couplings lay typically 10% from the measured ones, but small ones can be far off, and in four salts with nearly degenerate d orbitals Fe's Mössbauer splittings were mostly 1.6 to 3 times too large."}, "notes": ["The gradients are for atoms at rest. Vzz is the tensor's principal value of largest size. A coupling is the size of eQVzz/h, for the isotope's tabulated quadrupole moment Q (Stone, IAEA, INDC(NDS)-0833, 2021). A site's number counts its element's sites in the structure's order.", "The gradients are those of the magnetic state, whose order, uneven filling of the orbitals or slight distortion can give a site a gradient or an asymmetry that the structure's symmetry forbids. Where it makes a site's atoms differ, the largest is given. An NQR line leaves out the hyperfine field of that order, which would split it.", "The remaining notes are on the crystal's structure and ground state.", "In our tests on oxides of divalent Mn or Ni, the gap in r²SCAN with a U was mostly too narrow, by up to 1.8 eV.", "r²SCAN+U can choose the wrong magnetic order, or give one to a crystal that really has none."], "values": {"sites": {"Ba": {"Vzz_1e21_V_per_m2": 2.68, "asymmetry": 0.0, "isotope": "137Ba", "quadrupole_coupling_size_MHz": 15.3, "highest_NQR_line_MHz": 7.64}, "Mn": {"Vzz_1e21_V_per_m2": 2.58, "asymmetry": 0.15, "Vzz_axis": "at 64° to its shortest bond (to O)", "isotope": "55Mn", "quadrupole_coupling_size_MHz": 20.6, "highest_NQR_line_MHz": 6.14}, "P": {"Vzz_1e21_V_per_m2": 0.59, "asymmetry": 0.41}, "O1": {"Vzz_1e21_V_per_m2": 9.12, "asymmetry": 0.05, "isotope": "17O", "quadrupole_coupling_size_MHz": 5.64, "highest_NQR_line_MHz": 1.69}, "O2": {"Vzz_1e21_V_per_m2": 9.91, "asymmetry": 0.24, "isotope": "17O", "quadrupole_coupling_size_MHz": 6.14, "highest_NQR_line_MHz": 1.82}}}, "structure": {"origin_choice": 2, "cell": {"a": 12.261, "c": 8.467}, "sites": [["Ba", "8a", 0, 0.25, 0.375], ["Mn", "16f", 0.1713, 0.4213, 0.125], ["P", "16e", 0.0737, 0, 0.25], ["O", "32g", -0.0002, 0.0819, 0.1625], ["O", "32g", 0.1463, 0.0652, 0.3671]], "relaxed_in": "r²SCAN+U (U = 1.7 eV on Mn)", "starting_structure": "a calculated one from the Open Quantum Materials Database"}, "ground_state": {"method": "r²SCAN+U", "program": "dft", "energy_above_hull_meV_per_atom": 0, "magnetic_order": "antiferromagnetic"}, "notes_on_the_results": {"notes": ["By Löwdin's projections, Mn's d orbitals hold 5.22 electrons, and dxy + dx²−y² − (dxz + dyz)/2 − dz² is +0.01, with z along the axis of Vzz. These counts move charge from anions to cations, so they compare only between sites with like neighbours, and to about 0.03 electron. A positive imbalance makes Vzz more positive, but uneven p orbitals, which aren't counted, often outweigh it."]}, "run_times": {"this_property": ["r²SCAN+U single point with electric field gradients (52 atoms, 81 k-points, spin-polarised): 2.2 min on 16 vCPUs (Intel Xeon).", "r²SCAN+U single point (52 atoms, 81 k-points, spin-polarised): 2.6 min on 16 vCPUs (Intel Xeon).", "Together these used 77 vCPU-minutes."]}}